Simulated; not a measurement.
{"subject": "Segregation of S to the coincidence interface of Ru(0001) with N-terminated WC-type TaN(0001)", "series": ["Guests at the coincidence interface of Ru(0001) with N-terminated WC-type TaN(0001), in which the guest changes", "S at the interfaces of Ru (hcp), in which the other material or the faces that meet changes"], "method": "Plane-wave PAW r²SCAN, at a cutoff of 510 eV, with no spin–orbit coupling, zero-point energy or entropy. The periodic cell has 187 sites and one guest for every 1.01 nm² of the interface, 10.8 Å from its images. Its size is fixed, and its second interface, whose atoms are held, is 12.3 Å away across the Ru. The learned potential PET-MAD proposed forms at the interface from 72 starts. r²SCAN relaxed 8 of those forms, mostly the likeliest to be lowest. The perfect crystal, in a cell of 96 sites, was searched likewise. The starts had the guest both on sites and in holes, and an atom that it replaces goes to the perfect crystal. A guest beside a vacancy wasn't tried, and a large one may lie lower there. Nor was it tried on the sites of the TaN or inside that, where it may lie lower. Relaxations ran to 0.015 eV/Å, looser than the program's default, on 4 k-points with a Gaussian smearing of 0.25 eV. Each energy is a single point on 25 k-points, at a smearing of 0.15 eV, with a search for lower electronic states, extrapolated to no smearing. In those the program solves a few k-points and interpolates to the rest, which isn't its default, and the search's trials take a coarser mesh. The other cells' meshes are about as dense. The other methods are such single points on r²SCAN's lowest structures, scaled to their own volume of Ru: PBEsol (480 eV, lengths × 0.9954) and RPBE (480 eV, lengths × 1.0116). Neighbours are an element's atoms up to 1.25 times as far as its nearest. A segregation energy is a form's energy less that of the guest's lowest form in the perfect crystal, so a negative one means that the interface binds it. Whether the guest would dissolve or precipitate isn't tested.", "known_errors": "In our tests on 6 cases at interfaces, twice the area moved the lowest segregation energy by 0.04 eV on average (8% of the mean size, and at most 0.11 eV), and the change in the work of separation by 0.07 eV on average (8% of the mean size, and at most 0.18 eV). Harder searches on other potentials found a form over 0.05 eV lower, in the bulk or at the interface, in none of 20 random cases, and on the faces in 4 of 20. None of those tests had a compound wire or SiO2. ", "lab_check": "Too few measurements could be compared to pass or fail our segregation energies at interfaces. Against the only one, a loosely measured enthalpy at Al's interface with Al₂O₃, r²SCAN bound the guest too weakly, by 57% of the measured size.", "clean_interface": {"method": "r²SCAN", "surface_cells_of_wire_and_partner": [16, 13], "angle_between_their_shortest_lattice_vectors_deg": 13.9, "wire_strain_percent": 0, "partner_principal_strains_percent": [2.2, 2.2], "wire_thickness_A": 12.3, "partner_thickness_A": 10.0, "wire_atoms_in_a_full_layer": 16, "wire_atoms_added_at_the_interface": 0, "wires_outer_layers": [{"atoms": 16, "spacing_from_the_partners_first_layer_A": 1.81}], "pairs_across_the_interface": {"Ru-N": {"shortest_A": 1.97, "within_2.6_A": {"pairs_per_nm2": 18.7, "mean_A": 2.11}}, "Ru-Ta": {"shortest_A": 2.98, "within_3.79_A": {"pairs_per_nm2": 35.5, "mean_A": 3.43}}}, "work_of_separation_J_m2": 3.05, "work_of_parting_one_layer_within_the_wire_J_m2": 5.81, "found_by": "learned potentials' searches over translations and the number of the wire's atoms, with the lowest forms relaxed in r²SCAN. The orientation and termination were chosen, and the interface was kept sharp."}, "in_the_perfect_crystal": [{"form": "in place of Ru", "r²SCAN": {"site_without_the_guest": {"neighbours": "12 Ru at a mean 2.67 Å", "Voronoi_volume_A3": 13.5}, "guest_off_that_site_A": 0.47, "guest_to_neighbours_A": {"Ru": [2.36, 2.37, 2.53, 2.53, 2.54, 2.54, 2.8, 2.81]}, "guest_Voronoi_volume_A3": 13.7, "largest_move_of_the_host_A": 0.06, "guest_Bader_charge_e": -0.56}}], "at_the_interface": [{"form": "in place of Ru, 0.9 Å from the plane", "such_places_per_nm2": 2.96, "r²SCAN": {"site_without_the_guest": {"neighbours": "1 N at a mean 2.17 Å and 9 Ru at a mean 2.65 Å", "Voronoi_volume_A3": 12.7}, "guest_off_that_site_A": 0.51, "guest_to_neighbours_A": {"Ru": [2.25, 2.26, 2.3, 2.64, 2.81, 2.81], "N": [2.79, 3.01, 3.02]}, "guest_Voronoi_volume_A3": 13.4, "largest_move_of_the_host_A": 0.22, "guest_Bader_charge_e": -0.44, "segregation_energy_eV": -1.98}}, {"form": "in place of Ru, 0.9 Å from the plane", "such_places_per_nm2": 2.96, "r²SCAN": {"site_without_the_guest": {"neighbours": "1 N at a mean 2.12 Å and 9 Ru at a mean 2.69 Å", "Voronoi_volume_A3": 12.8}, "guest_off_that_site_A": 0.56, "guest_to_neighbours_A": {"Ru": [2.26, 2.27, 2.29, 2.65, 2.81], "N": [2.76, 2.97, 3.0]}, "guest_Voronoi_volume_A3": 13.4, "largest_move_of_the_host_A": 0.16, "guest_Bader_charge_e": -0.44, "segregation_energy_eV": -1.92}}, {"form": "in place of Ru, 0.8 Å from the plane (the tightest site)", "such_places_per_nm2": 2.96, "r²SCAN": {"site_without_the_guest": {"neighbours": "2 N at a mean 2.23 Å, 9 Ru at a mean 2.69 Å and 3 Ta at a mean 3.49 Å", "Voronoi_volume_A3": 12.6}, "guest_off_that_site_A": 0.59, "guest_to_neighbours_A": {"Ru": [2.25, 2.27, 2.32, 2.65, 2.73, 2.75], "N": [2.77, 2.84, 3.4]}, "guest_Voronoi_volume_A3": 13.4, "largest_move_of_the_host_A": 0.16, "guest_Bader_charge_e": -0.45, "segregation_energy_eV": -1.64}}, {"form": "in place of Ru, 0.9 Å from the plane", "such_places_per_nm2": 2.96, "r²SCAN": {"site_without_the_guest": {"neighbours": "1 N at a mean 1.99 Å and 9 Ru at a mean 2.66 Å", "Voronoi_volume_A3": 12.8}, "guest_off_that_site_A": 0.55, "guest_to_neighbours_A": {"Ru": [2.25, 2.29, 2.3, 2.56, 2.67, 2.78], "N": [2.61, 3.09]}, "guest_Voronoi_volume_A3": 13.2, "largest_move_of_the_host_A": 0.34, "guest_Bader_charge_e": -0.45, "segregation_energy_eV": -1.29}}, {"form": "in place of Ru, 0.9 Å from the plane", "such_places_per_nm2": 2.96, "r²SCAN": {"site_without_the_guest": {"neighbours": "1 N at a mean 2.00 Å and 9 Ru at a mean 2.66 Å", "Voronoi_volume_A3": 12.8}, "guest_off_that_site_A": 0.52, "guest_to_neighbours_A": {"Ru": [2.26, 2.3, 2.34, 2.6, 2.68, 2.76], "N": [2.56, 3.07]}, "guest_Voronoi_volume_A3": 13.3, "largest_move_of_the_host_A": 0.16, "guest_Bader_charge_e": -0.44, "segregation_energy_eV": -1.12}}, {"form": "in place of Ru, 1.0 Å from the plane", "such_places_per_nm2": 0.99, "r²SCAN": {"site_without_the_guest": {"neighbours": "1 N at a mean 1.97 Å and 9 Ru at a mean 2.65 Å", "Voronoi_volume_A3": 12.6}, "guest_off_that_site_A": 0.31, "guest_to_neighbours_A": {"Ru": [2.35, 2.36, 2.37, 2.74, 2.75, 2.77, 2.77, 2.79, 2.8], "N": [2.36]}, "guest_Voronoi_volume_A3": 13.2, "largest_move_of_the_host_A": 0.08, "guest_Bader_charge_e": -0.44, "segregation_energy_eV": -0.63}}, {"form": "in place of Ru, 3.0 Å from the plane (the roomiest site)", "such_places_per_nm2": 2.96, "r²SCAN": {"site_without_the_guest": {"neighbours": "12 Ru at a mean 2.67 Å", "Voronoi_volume_A3": 13.5}, "guest_off_that_site_A": 0.43, "guest_to_neighbours_A": {"Ru": [2.37, 2.38, 2.41, 2.42, 2.46, 2.75, 2.76, 2.8, 2.88]}, "guest_Voronoi_volume_A3": 13.4, "largest_move_of_the_host_A": 0.31, "guest_Bader_charge_e": -0.54, "segregation_energy_eV": -0.25}}], "lowest_form": {"segregation_energy_eV": {"r²SCAN": -1.98, "PBEsol": -1.89, "RPBE": -1.97}, "agreement": "The methods agree on the sign. In r²SCAN, PBEsol and RPBE the interface binds the guest. They span 0.09 eV, or 5% of the largest."}, "cohesion": {"method": "The cell is parted between its two materials by 13 Å of vacuum, with a dipole correction, and relaxed. The change in the work of separation is the guest's energy on the faces less that in its lowest form at the interface (Rice and Wang's measure), so a positive one strengthens it and a negative one embrittles it. This is ideal brittle parting, with no plasticity, and it matters only as far as the guest gathers there. r²SCAN relaxed 6 forms on the faces, all but one from the potential. The two materials stay joined at the cell's second interface.", "lab_check": "This sort missed its lab check, of the sign of a guest's effect on adhesion. With the guest in the lowest form that counted on either face, r²SCAN (in some cases r²SCAN+rVV10) had the right sign in 12 of 13 cases where it lowers a measured adhesion, and in 6 of 11 where it raises one (3 of 11 before we found values on oxides' faces unsound, and stopped counting them). With the guest kept on the wire's face those were 9 of 13 and 9 of 11. Most of the measurements are loose, and a bare face can be far more reactive than a real one.", "doubts": ["Some of these results are doubtful; see the notes after them."], "with_the_guest_on_the_face_of_the_wire": {"form": "added, 1.6 Å beyond the outermost plane of the face of Ru", "r²SCAN": {"guest_to_neighbours_A": {"Ru": [2.3, 2.3, 2.3]}, "largest_move_of_the_host_A": 0.13, "guest_Bader_charge_e": -0.51, "change_in_work_function_eV": 0.03, "segregation_energy_eV": -4.76}, "change_in_work_of_separation_eV_per_guest": {"r²SCAN": -2.78, "PBEsol": -2.65, "RPBE": -2.54}, "at_this_coverage": {"r²SCAN": {"J_m2": -0.44, "percent_of_the_clean_work": -14.4}}, "agreement": "The methods agree on the sign. In r²SCAN, PBEsol and RPBE it lowers the work of separation of the interface. They span 0.24 eV, or 9% of the largest."}, "with_the_guest_on_the_face_of_the_other_material": {"form": "added, on an atom of Ta that has come out through the N layer of the face of TaN", "r²SCAN": {"guest_to_neighbours_A": {"Ta": [2.17]}, "largest_move_of_the_host_A": 0.11, "guest_Bader_charge_e": -0.71, "change_in_work_function_eV": 1.86, "segregation_energy_eV": -3.43}, "change_in_work_of_separation_eV_per_guest": {"r²SCAN": -1.45, "PBEsol": -1.06, "RPBE": -1.54}, "at_this_coverage": {"r²SCAN": {"J_m2": -0.23, "percent_of_the_clean_work": -7.5}}, "agreement": "The methods agree on the sign. In r²SCAN, PBEsol and RPBE it lowers the work of this parting, which isn't the easiest. They span 0.48 eV, or 31% of the largest."}, "notes_on_the_results": {"doubts": ["Relaxed again without the guest, the host of the form on the TaN ends in another form, 0.57 eV below the clean parted cell in r²SCAN. The guest's energies there count from that host. If it takes that form only once the guest has gone, they're too high by as much.", "So its faces are metastable, and the value of a guest that disturbs them is unsure by up to about 0.5 eV."]}}, "structure": {"about": "The lowest form at the interface, relaxed in r²SCAN, in Å, from the guest outwards. The interface is normal to z.", "cell": [[10.817, 0.0, 0.0], [-5.409, 9.368, 0.0], [-5.409, 3.123, 22.328]], "atoms": "S 0.00 0.00 0.00; Ru 1.39 -0.74 -1.61; Ru -1.45 -0.74 -1.57; Ru -0.03 1.69 -1.56; Ru 1.24 -2.28 0.49; N -1.49 0.46 2.32; Ru -2.73 0.17 0.63; Ru 1.43 2.36 0.53; Ru 2.77 0.06 0.54; Ru -1.48 -2.38 0.50; Ru -1.37 2.52 0.55; N 0.70 -1.75 2.35; N 1.55 1.23 2.28; Ru -0.03 -3.05 -1.62; Ru 2.68 1.64 -1.58; Ru -2.74 1.62 -1.56; Ru -0.05 0.08 -3.70; Ta -0.96 -1.19 3.48; Ta -0.14 1.66 3.45; Ta 1.94 -0.49 3.46; N -2.18 -2.40 2.35; N -0.58 3.37 2.27; N 3.58 -0.98 2.24; Ru 2.68 -3.04 -1.61; Ru 4.03 -0.71 -1.58; Ru -2.75 -3.05 -1.60; Ru -4.08 -0.71 -1.57; Ru 1.31 3.98 -1.59; Ru -1.38 3.98 -1.56; Ru 1.30 -2.28 -3.73; Ru -1.40 -2.28 -3.72; Ru 2.68 0.09 -3.73; Ru 3.99 -2.24 0.53; Ru 1.31 2.42 -3.70; Ru -2.76 0.08 -3.71; Ru -0.05 -4.61 0.42; Ru -1.41 2.43 -3.70; Ru -4.08 -2.32 0.52; Ru -4.02 2.48 0.45; Ta -3.07 0.93 3.52; Ru 0.00 4.73 0.56; N -4.30 -0.25 2.26; N -3.52 2.62 2.38; Ta 1.14 -3.38 3.50; Ta 2.75 2.40 3.51; N -1.37 0.46 4.98; Ru 2.65 -4.52 0.45; N 2.38 4.11 2.36; N 0.72 -1.69 4.98; N 1.53 1.19 4.97; N 2.77 -3.92 2.35; Ru -5.37 0.10 0.50; Ta -3.89 -1.94 3.48; Ta -2.21 3.80 3.51; Ta -1.80 -4.08 3.50; Ta 0.68 4.55 3.49; Ru -5.43 1.63 -1.62; Ru 4.01 -2.26 -3.73; Ru -0.05 -4.60 -3.75; Ru -4.10 3.98 -1.63; Ta 4.03 -2.66 3.48; N -2.21 -2.42 4.97; Ru 4.01 2.42 -3.73; N -0.55 3.34 4.96; Ru 1.28 -0.69 -5.86; Ru -4.10 2.42 -3.73; Ru -1.42 -0.70 -5.85; Ru -0.07 1.64 -5.84; N 3.62 -0.98 4.95; Ru 5.37 -3.05 -1.57; Ru 2.65 -4.60 -3.72; Ru 5.37 0.07 -3.72; Ta -0.95 -1.22 6.38; N -4.30 -0.28 4.96; Ta -0.12 1.66 6.38; N -3.46 2.61 4.99; Ru -0.07 -3.04 -5.90; Ru 2.64 1.65 -5.86; Ta 1.96 -0.50 6.37; Ru -2.76 1.64 -5.86; N 5.68 -3.15 2.20; N 2.80 -3.86 4.98; Ta -5.97 0.21 3.47; Ta -5.15 3.10 3.50; N -6.42 1.95 2.37; Ru -6.71 2.37 0.44; Ru 2.64 -3.03 -5.89; Ta -3.03 0.93 6.38; Ru 4.00 -0.69 -5.86; Ta 1.13 -3.38 6.37; Ta 2.78 2.38 6.38; N -5.53 4.79 2.40; Ta -3.87 -1.95 6.37; Ta -2.20 3.81 6.38; Ta 0.71 4.54 6.37; N -1.35 0.45 7.80; Ru -0.09 0.09 -7.96; Ru 5.35 -4.60 -3.72; N 0.74 -1.69 7.77; Ru 6.71 -2.27 -3.73; Ta 4.04 -2.66 6.37; N 1.55 1.18 7.80; Ru -6.79 3.98 -1.63; Ru 1.29 -5.38 -5.90; Ru 5.35 1.64 -5.88; N 5.69 -3.14 4.95; N -6.38 1.90 4.98; Ru 2.63 0.08 -7.98; Ru 1.27 -2.25 -8.01; Ru 1.27 2.42 -7.96; N -2.19 -2.42 7.77; Ru -1.46 -2.27 -8.01; Ru -1.43 2.44 -7.96; Ru -2.80 0.08 -7.98; Ru 5.33 -3.04 -5.86; N -0.53 3.33 7.80; N 3.64 -0.98 7.79; Ta -5.95 0.22 6.37; Ta -5.11 3.10 6.38; N -5.53 4.79 4.99; N -3.44 2.60 7.77; N -4.27 -0.28 7.79; Ru 3.99 -5.38 -5.86; Ru 6.70 -0.71 -5.86; Ru 3.97 -2.24 -8.01; Ru -0.08 -4.60 -8.03; Ru 4.00 2.42 -8.01; Ru -4.14 2.43 -8.01; Ru -8.15 4.65 0.45; Ta -0.91 -1.22 9.27; Ta -0.10 1.65 9.30; Ta 1.99 -0.49 9.26; Ru 2.62 -4.57 -8.01; Ru 5.34 0.08 -8.01; Ta -3.00 0.91 9.26; N -2.60 5.50 7.77; Ru 8.06 -4.61 -3.73; Ru -0.10 1.65 -10.00; Ru 1.31 -0.63 -10.03; N 5.70 -3.15 7.79; Ru -1.39 -0.74 -10.04; N -6.36 1.89 7.77; Ta -3.85 -1.96 9.26; Ta -2.18 3.79 9.27; Ta 0.71 4.54 9.26; Ru 6.69 -5.39 -5.86; Ru 8.03 -3.05 -5.88; Ta 4.06 -2.66 9.26; Ru 2.62 1.73 -10.04; Ru -2.78 1.58 -10.03; Ru -0.07 -3.03 -10.09; N 0.78 -1.75 10.39; N -1.38 0.40 10.51; Ru 5.32 -4.59 -7.98; N -8.46 4.07 4.98; N -5.52 4.78 7.76; Ru 6.67 -2.26 -8.02; N 1.62 1.17 10.51; Ru 3.98 -0.59 -10.08; Ru 2.56 -2.99 -10.15; N -2.16 -2.44 10.40; Ta -7.20 5.27 6.37; Ta -5.91 0.21 9.26; Ta -5.10 3.08 9.24; N -0.54 3.38 10.51; N 3.65 -0.97 10.50; N -3.48 2.60 10.39; N -4.25 -0.28 10.50; Ru 1.24 -5.39 -10.09; Ru 5.37 1.67 -10.15; Ru 5.21 -3.06 -10.08; Ta -4.24 5.97 9.24; N -2.61 5.48 10.40; Ru 3.88 -5.40 -10.04; N -5.11 -3.16 10.50; Ru 6.74 -0.76 -10.08; N -8.45 4.07 7.77; Ru 8.03 -4.60 -8.01; N -6.34 1.91 10.40; Ru 9.40 -5.39 -5.90; Ta -8.03 2.39 9.27; N -5.51 4.78 10.35; Ta -7.18 5.27 9.24; Ru 6.58 -5.36 -10.03; Ru 8.00 -3.09 -10.15; N -8.41 4.11 10.39; Ru 9.36 -5.35 -10.09"}, "run_times": ["relaxations with the learned potential PET-MAD, which propose the guest's sites, 3 runs (96 to 187 atoms): 98 to 495 s each on 16 vCPUs (AMD EPYC).", "r²SCAN relaxation, 3 runs (96 to 97 atoms): 80 to 808 s each on 8 vCPUs (AMD EPYC, Intel Xeon).", "r²SCAN single point, with a search for lower electronic states, in the DFT code, 2 runs (96 atoms): 664 to 815 s each on 8 vCPUs (AMD EPYC).", "PBEsol stresses of the perfect crystal, for its lattice, in the DFT code (2 atoms): 13 s on 16 vCPUs (AMD EPYC).", "PBEsol single point, with a search for lower electronic states, in the DFT code, 2 runs (96 atoms): 564 to 578 s each on 8 vCPUs (AMD EPYC).", "RPBE stresses of the perfect crystal, for its lattice, in the DFT code (2 atoms): 13 s on 16 vCPUs (AMD EPYC).", "RPBE single point, with a search for lower electronic states, in the DFT code, 2 runs (96 atoms): 588 to 739 s each on 8 vCPUs (AMD EPYC).", "r²SCAN relaxation, 14 runs (187 to 188 atoms): 309 to 1,409 s each on 16 vCPUs (AMD EPYC, AMD EPYC 9755, Intel Xeon, Intel Xeon 6975P-C).", "r²SCAN relaxation, 5 runs (187 to 188 atoms): 16 to 43 s each on one H100.", "r²SCAN single point, with a search for lower electronic states, in the DFT code, in which at least one calculation stopped for want of memory (187 atoms): 2,341 s on 16 vCPUs (AMD EPYC).", "r²SCAN single point, with a search for lower electronic states, in the DFT code, 2 runs (187 atoms): 135 to 385 s each on one H200.", "r²SCAN single point, with a search for lower electronic states, in the DFT code, 11 runs (187 to 188 atoms): 81 to 373 s each on one H100.", "PBEsol single point, with a search for lower electronic states, in the DFT code, 5 runs (187 to 188 atoms): 51 to 101 s each on one H100.", "PBEsol single point, with a search for lower electronic states, in the DFT code, 2 runs (187 atoms): 44 to 80 s each on one H200.", "RPBE single point, with a search for lower electronic states, in the DFT code, 5 runs (187 to 188 atoms): 57 to 101 s each on one H100.", "RPBE single point, with a search for lower electronic states, in the DFT code, 2 runs (187 atoms): 51 to 85 s each on one H200.", "r²SCAN relaxation (187 atoms): 21 s on one H200."]}